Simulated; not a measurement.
{"material": "P6₃/mmc MnAs(10-10) on Im-3m W(110)", "family": "joints between two conductors", "design": {"substrate": "W", "film": "MnAs", "fit": 1}, "method": "One abrupt interface between two stoichiometric slabs in vacuum, at 0 K, with the film strained to the substrate. Indices are on the axes of each space group's standard setting. Each crystal was relaxed beforehand in r²SCAN+rVV10 in VASP. The learned potential PET-MAD ranked its faces and endings, and with D3 chose the arrangement, and but for magnetic metals and some other magnets set the film's thinning and inner displacements and each slab's far face, which DFT holds as they are. r²SCAN+rVV10 in our DFT code (PAW, 480 eV, dipole correction) relaxed up to 6 Å on each side of the interface, and the same atoms of each slab alone, for up to three pairs of endings. The values are those of the pair with the highest work of separation less the cost of its two cuts, which is the potential's less what the bare slabs gain in DFT.", "check_against_measurements": {"summary": "The works were compared with published values for 30 pairs. The 6 pairs of solid elements, whose values rest on estimated surface energies, were 0.27 J/m² off (root mean square), but the 24 of a metal on a carbide, nitride or boride, mostly measured as liquid drops and then raised by 28% (the median by which the solid metals' calculated surface energies exceed their liquids' measured surface tensions), were 1.3 J/m² too high on average, and their differences hardly beat predicting none (1.15 against 1.26 J/m²). The work functions of 41 faces, nearly all of elements, were 0.31 eV off, and 0.11 eV too low on average. Works between other compounds, and the distance, are unchecked. About a fifth of the library was added after this comparison: most of its magnets, ordered alloys and semimetals, every crystal of over 24 atoms, and those with Pr, Nd or a noble gas.", "properties": {"work of separation": {"bar": "missed, with an error in a change of 1.18 J/m², against a bar of 0.45 and 1.44 for predicting no change", "least_change_taken_as_resolved": "1.45 J/m²"}, "contact potential": {"bar": "missed, with an error in a change of 0.41 eV, against a bar of 0.30 and 0.82 for predicting no change", "least_change_taken_as_resolved": "0.45 eV"}}}, "warnings": ["r²SCAN often makes a magnetic metal's moments too large, as it may MnAs's.", "Nothing tests how far the two crystals would react in time, or whether this interface could be grown. Other faces, endings or oxygen contents can give very different values."], "substrate": {"formula": "W", "space_group": "Im-3m", "lattice_lengths_A": [3.159, 3.159, 3.159], "face": "(110)", "cells_in_the_ending": 1, "outer_planes_before_relaxing": "W, W at 2.2 Å", "bare_work_function_eV": 4.99}, "film": {"formula": "MnAs", "space_group": "P6_3/mmc", "lattice_lengths_A": [3.736, 3.736, 5.686], "face": "(10-10)", "cells_in_the_ending": 1, "outer_planes_before_relaxing": "As, Mn₂ at 1.1 Å, As at 2.2 Å", "on_the_relaxed_bare_face": "each element's outermost atom lies at a depth of 0.0 Å for As and 1.1 Å for Mn", "note": "The lattice lengths are the unstrained crystal's, and the bare levels the strained film's.", "bare_work_function_eV": 4.92}, "fit": "2 cells of MnAs(10-10) on 6 of W(110), with [0001] along [1-1-1], in 42.3 Å² and 68 atoms; the film is strained by +3.5% and −3.8% in the plane and +0.1% along its normal", "values": {"work_of_separation_J_per_m2": 3.17, "shortest_distance_across_A": 2.5, "contact_potential_eV": -0.07}, "standard_errors": {}, "definitions": {"work_of_separation_J_per_m2": "The energy to part the interface into two relaxed slabs, with the film still strained.", "shortest_distance_across_A": "The shortest distance between an atom of the substrate and one of the film.", "contact_potential_eV": "The film's work function less the substrate's, on the bare faces that join."}, "search": ["the learned potential PET-MAD, with D3's dispersion, relaxed 32 placings, and has a work of separation of 3.68 J/m² for this one", "MnAs ends, before relaxing and in one cell of its face, in As, Mn₂ at 1.1 Å, As at 2.2 Å", "the potential has no spin, and was given V in place of Mn", "in the search, magnetic MnAs kept its bulk's structure throughout"], "other_endings": [], "bonding": "shortest distance across 2.50 Å (As–W, the film's atom first); contacts within 1.17 times their covalent radii and 0.7 Å of both atoms' shortest: As–W 14.2 per nm² at 2.50–2.76 Å, Mn–W 18.9 per nm² at 2.89–3.05 Å", "magnetism": ["bulk MnAs is ferromagnetic, with 3.8 µB on Mn and 3.6 µB for each formula unit, which came lowest from 6 collinear starts in VASP's r²SCAN before it was relaxed, by 61 meV for each magnetic atom; longer and non-collinear orders weren't tried, and the real crystal's may differ", "in our DFT code's spheres, which differ from VASP's, its magnetic atoms nearest the interface have 3.5 µB on Mn, against 3.8 µB on Mn at the bare face; inside the slab they have 3.6 µB on Mn", "with spins started as in the bulk, the joined cell has 56.4 µB, and its parts 58.1"], "moments_of_the_structures_atoms_bohr_magnetons": [0.0, -0.0, 0.0, -0.0, 0.01, 0.0, -0.0, 0.0, -0.0, -0.0, -0.02, -0.01, -0.0, 0.0, -0.0, 0.01, -0.02, -0.02, 0.0, -0.0, 0.0, -0.01, 0.01, -0.18, 0.0, 0.0, -0.0, 0.01, -0.02, -0.02, 0.0, -0.0, 0.0, -0.0, -0.0, 0.0, -0.28, 3.8, 3.8, -0.18, -0.19, 3.6, 3.6, -0.17, -0.17, 3.61, 3.58, -0.19, -0.18, 3.51, 3.51, -0.07, -0.28, 3.8, 3.8, -0.18, -0.19, 3.6, 3.6, -0.17, -0.18, 3.58, 3.61, -0.17, -0.18, 3.51, 3.51, -0.07], "structure": {"cell_A": [[-5.471, 0.0, 0.0], [0.0, -7.738, 0.0], [0.0, 0.0, 38.4]], "symbols": "W W W W W W W W W W W W W W W W W W W W W W W W W W W W W W W W W W W W As Mn Mn As As Mn Mn As As Mn Mn As As Mn Mn As As Mn Mn As As Mn Mn As As Mn Mn As As Mn Mn As", "substrate_atoms": 36, "positions_from_the_learned_potential_A": [[-2.73, -3.87, 6.81], [-3.65, -5.16, 8.96], [-2.74, -3.87, 11.19], [-3.65, -5.15, 13.41], [-2.72, -3.85, 15.66], [-3.52, -5.25, 17.7], [-3.65, -1.29, 6.81], [-4.56, -2.58, 8.96], [-3.65, -1.29, 11.19], [-4.56, -2.58, 13.43], [-3.66, -1.29, 15.68], [-4.56, -2.58, 17.97], [-5.47, -3.87, 6.81], [-0.91, -5.16, 8.96], [-5.47, -3.87, 11.19], [-0.91, -5.15, 13.42], [-5.46, -3.86, 15.68], [-0.91, -5.15, 17.95], [-0.91, -1.29, 6.81], [-1.82, -2.58, 8.96], [-0.91, -1.29, 11.19], [-1.82, -2.58, 13.43], [-0.93, -1.31, 15.66], [-1.82, -2.58, 17.97], [-1.82, -6.45, 6.81], [-2.73, -7.74, 8.96], [-1.82, -6.45, 11.19], [-2.74, -0.0, 13.42], [-1.82, -6.45, 15.61], [-2.74, -0.01, 17.96], [-4.56, -6.45, 6.81], [-5.47, -7.74, 8.96], [-4.56, -6.45, 11.19], [-0.0, -0.01, 13.41], [-4.56, -6.45, 15.61], [-0.14, -7.65, 17.7], [-1.83, -6.45, 31.59], [-0.46, -0.65, 30.51], [-3.2, -0.65, 30.51], [-4.56, -2.58, 29.43], [-1.83, -0.65, 28.35], [-0.46, -6.45, 27.27], [-3.2, -6.45, 27.27], [-4.56, -0.65, 26.19], [-1.83, -6.45, 25.11], [-0.46, -0.65, 24.03], [-3.2, -0.65, 24.03], [-4.56, -2.58, 22.96], [-1.83, -0.65, 21.88], [-0.46, -6.45, 20.8], [-3.2, -6.45, 20.8], [-4.56, -0.65, 19.72], [-1.83, -2.58, 31.59], [-0.46, -4.52, 30.51], [-3.2, -4.52, 30.51], [-4.56, -6.45, 29.43], [-1.83, -4.52, 28.35], [-0.46, -2.58, 27.27], [-3.2, -2.58, 27.27], [-4.56, -4.52, 26.19], [-1.83, -2.58, 25.11], [-0.46, -4.52, 24.03], [-3.2, -4.52, 24.03], [-4.56, -6.45, 22.96], [-1.83, -4.52, 21.88], [-0.46, -2.58, 20.8], [-3.2, -2.58, 20.8], [-4.56, -4.52, 19.72]], "relaxed_positions_A": [[-2.73, -3.87, 6.81], [-3.65, -5.16, 8.96], [-2.74, -3.87, 11.19], [-3.65, -5.15, 13.42], [-2.73, -3.86, 15.66], [-3.56, -5.17, 17.8], [-3.65, -1.29, 6.81], [-4.56, -2.58, 8.96], [-3.65, -1.29, 11.19], [-4.56, -2.58, 13.42], [-3.65, -1.29, 15.67], [-4.56, -2.58, 17.9], [-5.47, -3.87, 6.81], [-0.91, -5.16, 8.96], [-5.47, -3.87, 11.19], [-0.91, -5.16, 13.42], [-5.47, -3.87, 15.67], [-0.93, -5.18, 17.9], [-0.91, -1.29, 6.81], [-1.82, -2.58, 8.96], [-0.91, -1.29, 11.19], [-1.82, -2.58, 13.42], [-0.92, -1.3, 15.66], [-1.82, -2.58, 17.91], [-1.82, -6.45, 6.81], [-2.73, -7.74, 8.96], [-1.82, -6.45, 11.19], [-2.73, -0.0, 13.42], [-1.82, -6.45, 15.63], [-2.72, 0.02, 17.9], [-4.56, -6.45, 6.81], [-5.47, -7.74, 8.96], [-4.56, -6.45, 11.19], [0.0, -0.01, 13.42], [-4.56, -6.45, 15.65], [-0.09, -7.72, 17.8], [-1.83, -6.45, 31.36], [-0.46, -0.65, 30.28], [-3.19, -0.65, 30.28], [-4.56, -2.58, 29.2], [-1.83, -0.65, 28.12], [-0.46, -6.45, 27.04], [-3.19, -6.45, 27.04], [-4.56, -0.65, 25.96], [-1.83, -6.45, 24.88], [-0.45, -0.65, 23.81], [-3.19, -0.66, 23.81], [-4.56, -2.58, 22.75], [-1.85, -0.65, 21.67], [-0.5, -6.6, 20.56], [-3.15, -6.3, 20.56], [-4.29, -0.65, 19.85], [-1.83, -2.58, 31.36], [-0.46, -4.52, 30.28], [-3.19, -4.52, 30.28], [-4.56, -6.45, 29.2], [-1.83, -4.52, 28.12], [-0.46, -2.58, 27.04], [-3.19, -2.58, 27.04], [-4.56, -4.52, 25.96], [-1.83, -2.58, 24.88], [-0.46, -4.5, 23.81], [-3.2, -4.51, 23.81], [-4.56, -6.45, 22.75], [-1.8, -4.51, 21.67], [-0.51, -2.41, 20.48], [-3.14, -2.75, 20.48], [-4.83, -4.51, 19.85]], "largest_force_eV_per_A": 0.07}, "run_times": ["structure search with the learned potential PET-MAD and D3 (68 atoms): 98 s on 16 vCPUs (AMD EPYC).", "r²SCAN+rVV10 relaxation of a slab in our DFT code, 3 runs (32 to 68 atoms): 39 to 557 s each on 16 vCPUs (AMD EPYC).", "r²SCAN+rVV10 single point of a slab in our DFT code, 3 runs (32 to 68 atoms): 44 to 240 s each on 16 vCPUs (AMD EPYC, Intel Xeon)."]}